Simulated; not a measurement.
{"material": "amorphous Si₂₁Ge₁₇Te₆₂", "family": "selector and phase-change alloys", "design": {"base": "Te", "second": "Ge", "second_percent": 17, "third": "Si", "third_percent": 21, "fourth": null, "fourth_percent": 0}, "nominal_atomic_percent": {"Ge": 17.0, "Si": 21.0, "Te": 62.0}, "method": "One cell of this glass, which learned potentials quenched from the melt and DFT then relaxed. One cell's values scatter about the glass's. The melts were cooled under a load, which was chosen to bring six trial glasses near their measured densities. So fast a quench leaves more disorder than a real glass has, and the composition may really crystallise or unmix. VASP then calculated the cells in r²SCAN+rVV10 at one k-point, without spin. A cell counts as relaxed if no force is over 0.15 eV/Å. A learned potential proposes how the ions follow a strain or a field, and directions in which it slides are pinned. That can leave one cell's modulus a fifth too high. The moduli are Voigt's averages, an upper bound. Neighbours are counted within 0.4 Å of the sum of their covalent radii but not across four-membered rings, and their means are over the atoms. The mean bond length averages each kind of bond's median. The formation energy is from the elements' crystals and molecules, whose runs had their own cutoff and k-meshes, with no correction. The electrons' responses are plain r²SCAN's. The spectrum is of independent electrons on a finer mesh, with the empty bands raised by HSE06's shift. Tauc's line is fitted where α is 100,000 to 400,000 per cm. The index is at 1550 nm, from that spectrum alone. The index leaves out the defects' absorption, below the Tauc gap or under 0.25 eV in r²SCAN. A nearly gapless cell's index can be a fifth from the others'.", "check_against_measurements": {"summary": "Against measurements on chalcogenide films and glasses, this method's mean error, and its root-mean-square error in a change, were: density 3% low and 4% (32 cases, and 1 with no value); Young's modulus 14% low and 20% (32 cases); index 7% high and 11% (18 cases); dielectric constant κ 4% high and 24% (8 cases, and 2 with no value); Tauc gap 22% low and 29% (27 cases). Over amorphous materials of all sorts, they were 1% high and 2% for 50 bond lengths, and 1% high and 13% for 53 coordination numbers. Between like materials the Tauc gap did no better than predicting no change. There were too few cases to judge dielectric constant κ. No formation energy or thermal conductivity was compared.", "properties": {"density": {"bar": "met", "least_change_taken_as_resolved": "10%"}, "Young's modulus": {"bar": "missed, with an error in a change of 20%, against a bar of 13% and 44% for predicting no change", "least_change_taken_as_resolved": "22%"}, "refractive index": {"bar": "missed, with an error in a change of 11%, against a bar of 3.5% and 22% for predicting no change", "least_change_taken_as_resolved": "13%"}, "mean bond length": {"bar": "missed, with an error in a change of 2.7% among films, against a bar of 2% and 22% for predicting no change", "least_change_taken_as_resolved": "4%"}, "mean coordination number": {"bar": "missed, with an error in a change of 13% (15% among films), against a bar of 10% and 69% for predicting no change", "least_change_taken_as_resolved": "17%"}}, "failed": {"Tauc gap, between like materials": "an error in a change of 29%, against a bar of 9% and 24% for predicting no change"}}, "atoms_in_the_cell": {"Ge": 17, "Si": 21, "Te": 62}, "density_g_per_cm3": 4.766, "youngs_modulus_gpa": 21.461, "mean_coordination": 2.74, "mean_bond_length_angstrom": 2.597, "formation_energy_ev_per_atom": 0.036, "bulk_modulus_gpa": 16.495, "shear_modulus_gpa": 8.363, "failures": [], "structure_from_the_learned_potential": {"cubic_cell_side_angstrom": 14.988, "positions_angstrom": {"Ge": [[14.084, 0.179, 12.271], [3.293, 8.324, 9.977], [1.429, 9.899, 13.332], [4.347, 3.997, 0.729], [0.921, 4.107, 9.083], [8.397, 0.763, 9.879], [4.561, 0.684, 14.295], [2.434, 1.871, 13.814], [2.003, 4.204, 12.725], [9.732, 11.524, 4.514], [3.218, 12.529, 12.29], [10.871, 3.592, 4.096], [13.906, 3.737, 10.539], [10.684, 5.244, 9.214], [3.796, 5.533, 4.066], [10.709, 14.638, 6.528], [4.895, 7.837, 13.816]], "Si": [[4.618, 2.796, 5.396], [6.699, 10.603, 5.976], [2.057, 14.446, 1.697], [0.845, 12.02, 9.192], [13.507, 5.973, 1.999], [7.895, 2.91, 12.978], [13.073, 2.89, 7.028], [14.714, 9.25, 1.886], [10.473, 14.413, 13.505], [8.376, 11.726, 14.405], [0.01, 11.495, 2.469], [13.148, 14.742, 10.029], [14.706, 7.411, 10.117], [10.039, 7.551, 8.82], [1.61, 7.859, 2.009], [6.005, 14.43, 6.755], [13.9, 9.459, 9.334], [7.638, 0.706, 5.653], [10.2, 12.69, 11.89], [6.763, 7.751, 8.714], [10.035, 4.863, 0.818]], "Te": [[2.751, 3.148, 3.693], [0.447, 10.198, 7.479], [12.846, 14.081, 14.288], [12.261, 11.838, 5.249], [14.003, 2.741, 12.905], [14.034, 9.259, 14.488], [8.418, 8.617, 10.428], [4.625, 5.271, 13.284], [12.861, 12.786, 2.716], [0.898, 6.516, 8.113], [0.984, 12.536, 0.393], [4.725, 5.114, 6.443], [5.314, 12.59, 5.156], [10.131, 2.524, 1.647], [9.455, 8.888, 3.316], [1.708, 14.936, 11.999], [7.25, 8.306, 14.847], [4.158, 1.112, 7.219], [2.94, 3.265, 10.369], [6.764, 2.86, 10.775], [8.388, 6.761, 7.034], [12.145, 2.097, 9.351], [1.741, 11.71, 4.284], [10.239, 1.848, 12.796], [3.289, 12.264, 9.581], [8.671, 5.263, 13.626], [6.765, 9.021, 3.985], [8.901, 11.139, 6.971], [9.264, 14.368, 4.208], [6.557, 2.225, 0.099], [9.041, 1.87, 7.417], [12.101, 5.963, 14.893], [4.774, 9.579, 11.884], [10.335, 10.135, 14.869], [5.07, 6.23, 9.797], [12.51, 1.211, 5.247], [13.465, 3.965, 3.416], [5.2, 9.421, 7.617], [11.818, 9.212, 7.932], [6.369, 10.866, 0.594], [5.07, 14.546, 12.056], [12.718, 6.028, 11.019], [9.326, 5.902, 3.012], [14.324, 11.274, 11.107], [1.528, 14.452, 4.161], [3.179, 9.114, 0.462], [11.291, 10.44, 12.294], [7.808, 12.014, 11.958], [1.471, 7.424, 11.944], [5.472, 5.913, 2.155], [6.776, 13.721, 9.013], [14.91, 14.241, 8.319], [4.561, 14.298, 1.506], [8.878, 13.999, 0.41], [0.922, 1.553, 0.906], [12.104, 5.208, 6.915], [2.34, 7.688, 4.4], [0.576, 2.738, 6.935], [6.685, 2.313, 4.011], [13.086, 8.079, 3.394], [0.888, 5.695, 1.01], [11.048, 13.338, 9.599]]}}, "structure_relaxed_by_dft": {"cubic_cell_side_angstrom": 15.025, "positions_angstrom": {"Ge": [[14.156, 0.157, 12.318], [3.307, 8.45, 10.001], [1.42, 9.963, 13.4], [4.335, 3.997, 0.729], [0.9, 4.118, 9.106], [8.436, 0.746, 9.888], [4.606, 0.734, 14.231], [2.433, 1.864, 13.834], [1.942, 4.226, 12.793], [9.808, 11.488, 4.493], [3.289, 12.555, 12.381], [10.887, 3.549, 4.156], [13.926, 3.733, 10.573], [10.699, 5.245, 9.274], [3.756, 5.511, 4.139], [10.756, 14.594, 6.458], [4.865, 7.926, 13.885]], "Si": [[4.542, 2.741, 5.429], [6.744, 10.607, 5.946], [2.12, 14.427, 1.685], [0.886, 12.068, 9.254], [13.535, 5.973, 2.053], [7.952, 2.932, 12.963], [13.097, 2.86, 7.037], [14.732, 9.281, 1.925], [10.521, 14.498, 13.473], [8.413, 11.772, 14.385], [0.015, 11.502, 2.57], [13.211, 14.782, 10.073], [14.723, 7.455, 10.196], [10.061, 7.527, 8.793], [1.605, 7.916, 2.063], [6.016, 14.452, 6.743], [13.88, 9.486, 9.386], [7.638, 0.73, 5.681], [10.231, 12.777, 11.872], [6.747, 7.797, 8.679], [10.036, 4.879, 0.807]], "Te": [[2.692, 3.121, 3.706], [0.408, 10.231, 7.554], [12.863, 14.094, 14.308], [12.265, 12.073, 5.352], [14.095, 2.747, 12.94], [14.055, 9.309, 14.555], [8.451, 8.705, 10.339], [4.587, 5.341, 13.367], [12.969, 12.9, 2.804], [0.848, 6.547, 8.174], [0.988, 12.502, 0.456], [4.649, 5.02, 6.538], [5.394, 12.61, 5.101], [10.073, 2.548, 1.667], [9.522, 8.784, 3.288], [1.747, 14.971, 11.958], [7.229, 8.281, 14.956], [4.124, 1.032, 7.245], [2.913, 3.312, 10.425], [6.833, 2.897, 10.752], [8.372, 6.656, 7.075], [12.172, 2.077, 9.368], [1.818, 11.7, 4.341], [10.314, 1.91, 12.803], [3.331, 12.312, 9.645], [8.706, 5.295, 13.628], [6.813, 8.953, 4.019], [8.971, 11.047, 6.952], [9.217, 14.392, 4.222], [6.597, 2.26, 0.041], [9.036, 1.885, 7.437], [12.126, 5.988, 14.981], [4.767, 9.693, 11.964], [10.381, 10.216, 14.861], [5.092, 6.363, 9.881], [12.534, 1.195, 5.221], [13.493, 3.938, 3.429], [5.181, 9.467, 7.55], [11.867, 9.17, 7.881], [6.476, 10.87, 0.641], [5.028, 14.674, 11.932], [12.773, 6.042, 11.096], [9.256, 5.86, 3.027], [14.388, 11.34, 11.15], [1.705, 14.453, 4.18], [3.17, 9.204, 0.532], [11.315, 10.523, 12.284], [7.818, 12.112, 11.949], [1.527, 7.495, 11.962], [5.391, 5.939, 2.189], [6.861, 13.724, 8.96], [14.98, 14.297, 8.356], [4.605, 14.3, 1.353], [8.947, 14.029, 0.357], [0.929, 1.466, 0.885], [12.145, 5.191, 6.972], [2.298, 7.665, 4.463], [0.571, 2.783, 6.917], [6.59, 2.277, 4.026], [13.12, 8.096, 3.443], [0.874, 5.762, 1.035], [11.138, 13.353, 9.581]]}}, "run_times": ["melt and quench on a learned NEP in LAMMPS, and an anneal on PET-MAD-S 1.6, 6 runs (100 atoms): 758 to 940 s each on 4 vCPUs (AMD EPYC, Intel Xeon).", "r²SCAN+rVV10 relaxation in VASP, 6 runs (100 atoms): 511 to 1,342 s each on 16 vCPUs (AMD EPYC).", "r²SCAN response to a field in VASP, 3 runs (100 atoms): 2,195 to 3,136 s each on 16 vCPUs (AMD EPYC, Intel Xeon).", "r²SCAN+rVV10 force constants in VASP, 3 runs (100 atoms): 512 to 874 s each on 16 vCPUs (AMD EPYC).", "r²SCAN+rVV10 elastic constants in VASP, 6 runs (100 atoms): 797 to 2,525 s each on 16 vCPUs (AMD EPYC, Intel Xeon).", "HSE06 levels in VASP, 4 runs (100 atoms): 249 to 290 s each on 16 vCPUs (AMD EPYC).", "r²SCAN optical spectrum in VASP, 4 runs (100 atoms): 658 to 926 s each on 16 vCPUs (AMD EPYC).", "r²SCAN response to a field in VASP, with no result: 88 s on 16 vCPUs (AMD EPYC)."]}